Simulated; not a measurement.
{"formula": "ScZrNi2Sn2", "space_group": "R3m", "property": "Bader charges", "method": {"name": "r²SCAN, with Bader's analysis of the density", "program": "our DFT code", "known_error": "In our tests on over 100 crystals, our DFT code's and VASP's mean charges of an element differed by 0.01 e in the median, and by about 0.3 e at most, in perchlorates, where our DFT code's match a calculation with all the electrons."}, "notes": ["Sites are numbered by element in the order of the structure's list, and are given only where an element's atoms differ by 0.05 e or more.", "A Bader charge is not an oxidation state: in a salt it's usually smaller, and in an alloy it also counts how the atoms share the space.", "Our own script averages the atoms' charges, and gives any maximum of the density on a bond between two like atoms of a non-metal or metalloid to those atoms.", "Electrons between the atoms, as in an electride, count as an atom's unless the density has a maximum there.", "The values leave out spin–orbit coupling."], "structure": {"cell": {"a": 4.327, "c": 21.285}, "sites": [["Sc", "3a", 0, 0, 0], ["Zr", "3a", 0, 0, 0.4975], ["Ni", "3a", 0, 0, 0.125], ["Ni", "3a", 0, 0, 0.6221], ["Sn", "3a", 0, 0, 0.2492], ["Sn", "3a", 0, 0, 0.7481]], "relaxed_in": "r²SCAN", "starting_structure": "a calculated one from the Materials Project"}, "values": {"mean_charges_e": {"Sc": 1.56, "Zr": 1.57, "Ni": -1.1, "Sn": -0.47}, "charges_of_unlike_sites_e": {"Sn1": -0.4, "Sn2": -0.53}, "mean_basin_volumes_Å3": {"Sc": 11.6, "Zr": 15.1, "Ni": 18.0, "Sn": 26.2}}, "ground_state": {"method": "r²SCAN", "program": "our DFT code", "energy_above_hull_meV_per_atom": 9, "magnetic_order": "none"}, "run_times": {"this_property": ["Our DFT code, r²SCAN single point with Bader charges (6 atoms, 864 k-points): 35 s on 4 vCPUs (AMD EPYC)."]}}